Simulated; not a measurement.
{"formula": "Y3RhO6", "space_group": "R-3", "property": "band gap under pressure", "method": {"name": "r²SCAN, from cells of slightly less and more volume with the shape and atoms relaxed, at 0 K", "program": "dft", "known_error": "In our tests of r²SCAN on nine mostly stiff crystals without moments, the gap's dE/d ln V was on average 1.0 eV from the measured one and its dE/dP 7 meV per GPa, though a soft crystal's error per GPa can be many times that."}, "notes": ["The remaining notes are on the crystal's structure and ground state.", "In our tests on compounds of Rh, Ir, Pd, Pt or Au with oxygen or a halogen, the gap in r²SCAN was typically 30 to 50% narrower than HSE06's, which may itself be too wide."], "caution": "Some of these results are doubtful; see the notes after them.", "structure": {"cell": {"a": 9.46, "c": 10.572}, "sites": [["Y", "18f", 0.0439, 0.2668, 0.1982], ["Rh", "3a", 0, 0, 0], ["Rh", "3b", 0, 0, 0.5], ["O", "18f", 0.0291, 0.1885, 0.885], ["O", "18f", 0.0296, 0.207, 0.4025]], "relaxed_in": "r²SCAN", "starting_structure": "a calculated one from the Alexandria database"}, "values": {"gap_slope_with_pressure_meV_per_GPa": null, "gap_slope_with_log_volume_eV": null, "least_direct_gap_slope_with_log_volume_eV": null, "hydrostatic_bulk_modulus_GPa": 144}, "ground_state": {"method": "r²SCAN", "program": "dft", "energy_above_hull_meV_per_atom": 32, "band_gap_eV": 2.29, "magnetic_order": "none"}, "notes_on_the_results": {"notes": ["With 2% less and more volume (steps of 0.02 in ln V), and the shape and atoms relaxed, the pressure changes by +2.85 and −2.92 GPa, which is a bulk modulus of 144 GPa. Each 1% of volume changes a by 0.10% and c by 0.81%.", "The r²SCAN gap changes by +38 meV when squeezed and by −46 meV when stretched. Those make no single slope. The squeezed side alone gives a dE/d ln V of −1.89 eV and the stretched side −2.31, and neither counts as a result.", "The least direct gap changes by +38 meV when squeezed and by −46 meV when stretched. Those make no single slope. The squeezed side alone gives a dE/d ln V of −1.89 eV and the stretched side −2.31, and neither counts as a result."]}, "run_times": {"this_property": ["r²SCAN relaxation in a fixed cell, 7 runs (20 atoms, 160 k-points): from 13 s (3 steps) to 23 s (4 steps) on 16 vCPUs (AMD EPYC), summing to 1.9 min.", "r²SCAN single point with band energies, 3 runs (20 atoms, 54 k-points, bands at 39 k-points): 8 to 9 s each on 16 vCPUs (AMD EPYC), summing to 26 s.", "Together these used 38 vCPU-minutes."]}}